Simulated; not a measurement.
{"formula": "HfFe2P2", "space_group": "P-3m1", "property": "magnetic ground state among collinear orders", "method": {"name": "r²SCAN", "program": "dft", "known_error": "On metals of V to Ni other than oxides and halides in our tests, it told rightly whether a magnet has a net moment or is an antiferromagnet in 82 of 96, made strong magnets' net moments 14% too large on average, and gave moments to 13 of 22 that have no magnetic order. Its competing phases and elements may have used any of our builds. Put on one zero, their energies agreed within 0.13 meV per atom in nine of ten, but about one magnetic run in fifty ended in another state."}, "notes": ["The moments are spins alone, and a site's is that within a sphere whose radius is about 0.4 of its atom's shortest bond.", "The values with spin–orbit coupling rest on a further run, with no atom moved and the spins started along c. All the others leave it out.", "r²SCAN puts the magnetic metals Cr, Fe and Co too low in energy beside many of their compounds, so one that has been made can seem unstable, most of all where that element is among its competing phases.", "Plain r²SCAN's moments in the antiferromagnetic metals that we tested were about right where the measured ones are large, but 1 to 2 μB too high where those are about 2 μB or less. Plain r²SCAN also gives moments, small or large, to many metals that have no magnetic order."], "caution": "Some of these results are doubtful; see the notes after them.", "values": {"magnetic_order": "antiferromagnetic", "kind_of_order_is_decided_in_this_method": true, "net_moment_μB_per_formula_unit": 0.0, "site_moments_μB": {"Fe": [1.93, -1.93]}, "with_spin_orbit": {"sizes_of_spin_moments_μB": {"Fe": 1.93}}, "without_it_on_the_same_k_points": {"sizes_of_spin_moments_μB": {"Fe": 1.93}}, "list_of_orders": [{"order": "the ground state's order (spins opposed in 2/3 of the Fe–Fe pairs at 2.83 Å, 1/3 at 4.64 Å and none at 4.72 Å)", "energy_meV_per_magnetic_atom": -69}, {"order": "spins opposed in 2/3 of the Fe–Fe pairs at 2.83 Å, 2/3 at 4.64 Å and none at 4.72 Å", "energy_meV_per_magnetic_atom": -67}, {"order": "spins opposed in 2/3 of the Fe–Fe pairs at 2.83 Å, 2/3 at 4.64 Å and 1/3 at 4.72 Å", "energy_meV_per_magnetic_atom": -61}, {"order": "spins opposed in 2/3 of the Fe–Fe pairs at 2.83 Å, 1/3 at 4.64 Å and 1/3 at 4.72 Å", "energy_meV_per_magnetic_atom": -59}, {"order": "spins opposed in all of the Fe–Fe pairs at 2.83 Å, none at 4.64 Å and all at 4.72 Å", "energy_meV_per_magnetic_atom": -44}, {"order": "parallel spins", "energy_meV_per_magnetic_atom": 0}]}, "structure": {"cell": {"a": 3.748, "c": 5.943}, "sites": [["Hf", "1a", 0, 0, 0], ["Fe", "2d", "1/3", "2/3", 0.3519], ["P", "2d", "1/3", "2/3", 0.7348]], "relaxed_in": "r²SCAN", "starting_structure": "a calculated one from the Alexandria database"}, "ground_state": {"method": "r²SCAN", "program": "dft", "energy_above_hull_meV_per_atom": 58}, "notes_on_the_results": {"notes": ["By their coarse meshes of k-points, the list's energies can be several meV off.", "Spins are opposed in 2/3 of the Fe–Fe pairs at 2.79 Å and in 2/3 at 3.75 Å. The spins form (101) layers 1.1 to 1.8 Å apart, two up and two down.", "This is the lowest state found from 16 collinear starts. The list's distances and energies, per Fe, are from rougher runs with fewer k-points, on the structure relaxed from parallel spins. With the two compared states relaxed and with the full k-points, this state lies 77 meV per Fe below parallel spins. The list leaves out further states, from −28 up.", "In its magnetic order, a distortion strains the crystal by up to 0.5%, which is averaged out in the structure that is given."]}}